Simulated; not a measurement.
{"formula": "Ti2Ir3Al2", "space_group": "R-3m", "property": "plasma frequency and Fermi velocity", "method": {"name": "r²SCAN", "program": "The DFT code and BoltzTraP2 26.3.1", "known_error": "In our tests on 28 metals, its plasma frequencies missed the measured ones by 13% in the median and were mostly too high, most of all in the magnets Fe and FeSn, at 1.7 and 2.6 times the measured."}, "notes": ["BoltzTraP2 interpolated the bands from 213 irreducible k-points. The sums over the Fermi surface are at 300 K, without spin–orbit coupling. The plasma frequency is Drude's, unscreened. All electrons are taken to have one mean free path λ, which isn't calculated. Correlations that make electrons heavier are left out."], "structure": {"cell": {"a": 4.243, "c": 20.949}, "sites": [["Ti", "6c", 0, 0, 0.1268], ["Ir", "3a", 0, 0, 0], ["Ir", "6c", 0, 0, 0.2492], ["Al", "6c", 0, 0, 0.3794]], "relaxed_in": "r²SCAN", "starting_structure": "a calculated one from the Alexandria database"}, "values": {"plasma_frequency_eV": 3.37, "rms_fermi_velocity_1e5_m_per_s": 4.13, "resistivity_times_mean_free_path_1e-16_ohm_m2": 19.2, "lowest_plasma_frequency_eV": 3.19, "highest_plasma_frequency_eV": 3.46, "resistivity_times_mean_free_path_along_best_axis_1e-16_ohm_m2": 18.8, "resistivity_times_mean_free_path_along_worst_axis_1e-16_ohm_m2": 20.1}, "ground_state": {"method": "r²SCAN", "program": "dft", "energy_above_hull_meV_per_atom": 75, "magnetic_order": "none"}, "notes_on_the_results": {"notes": ["The plasma frequency is 3.46 eV in the ab plane and 3.19 along c, with a root mean square of 3.37. On their own k-mesh, these sums have 0.40 states per eV and atom at the Fermi level.", "The resistivity times λ is 18.8 × 10⁻¹⁶ Ω m² in the ab plane and 20.1 along c, with a harmonic mean of 19.2."]}, "run_times": {"this_property": ["r²SCAN single point with band energies, 2 runs (7 atoms, 500 k-points): 15 s (bands at 98 k-points) and 17 s (bands at 213 k-points) on 4 vCPUs (AMD EPYC).", "r²SCAN single point with band energies (7 atoms, 500 k-points, bands at 320 k-points): 9 s on 16 vCPUs (AMD EPYC).", "BoltzTraP2, band interpolation and Boltzmann transport, 2 runs (7 atoms, 4 bands): 4 s (98 irreducible k-points) and 4 s (213 irreducible k-points) on 4 vCPUs (AMD EPYC).", "Together these used 5.1 vCPU-minutes."]}}